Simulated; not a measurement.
{"formula": "Ni15Cu4Zn", "space_group": "P4/mmm", "property": "relaxed structure and formation energy", "method": {"name": "r²SCAN", "program": "dft", "known_error": "On magnetic metals in our tests, it missed measured formation enthalpies by 0.08 eV per atom and volumes by 2% on average. Its competing phases and elements may have used any of our builds. Put on one zero, their energies agreed within 0.13 meV per atom in nine of ten, but about one magnetic run in fifty ended in another state."}, "notes": ["A learned potential took the relaxation's first steps, and DFT finished it. No distortion of lower symmetry was looked for, except any that an order of spins or orbitals brings, so the crystal may be unstable against one.", "The hull is built from a list of measured and predicted phases of these elements, in the same method. Most of those were relaxed by a learned potential and then loosely by DFT, which in a few left the potential's cell as it was.", "In our tests the cohesive energies of 22 transition metals missed by 0.4 eV per atom on average, and a compound carries its elements' errors in proportion.", "The states at the Fermi level are averaged over about 0.1 eV.", "A label such as Ni1 counts that element's sites, in the structure's order.", "The formation energy is relative to ferromagnetic fcc Ni, fcc Cu and hcp Zn.", "Our list of phases has no other structure of this formula, so none was compared.", "r²SCAN can give a metal moments that are too large, or that the real one lacks, and can choose the wrong order."], "structure": {"cell": {"a": 3.504, "c": 17.529}, "sites": [["Ni", "1a", 0, 0, 0], ["Ni", "2e", 0, 0.5, 0.5], ["Ni", "2g", 0, 0, 0.2013], ["Ni", "2g", 0, 0, 0.4005], ["Ni", "4i", 0, 0.5, 0.1018], ["Ni", "4i", 0, 0.5, 0.3009], ["Cu", "2h", 0.5, 0.5, 0.2012], ["Cu", "2h", 0.5, 0.5, 0.4004], ["Zn", "1c", 0.5, 0.5, 0]], "relaxed_in": "r²SCAN", "before_relaxation": {"source": "a calculated one from the Alexandria database", "space_group": "P4/mmm", "cell": {"a": 3.546, "c": 17.726}, "sites": [["Ni", "1a", 0, 0, 0], ["Ni", "2e", 0, 0.5, 0.5], ["Ni", "2g", 0, 0, 0.2013], ["Ni", "2g", 0, 0, 0.4012], ["Ni", "4i", 0, 0.5, 0.1019], ["Ni", "4i", 0, 0.5, 0.3008], ["Cu", "2h", 0.5, 0.5, 0.2014], ["Cu", "2h", 0.5, 0.5, 0.4], ["Zn", "1c", 0.5, 0.5, 0]]}}, "values": {"formation_energy_eV_per_atom": 0.022, "energy_above_hull_meV_per_atom": 48, "cohesive_energy_eV_per_atom": 4.32, "band_gap_eV": 0.0, "states_at_fermi_level_per_eV_per_atom": 0.8, "unenhanced_sommerfeld_coefficient_mJ_per_K2_per_mol_of_atoms": 1.88, "density_g_per_cm3": 9.26, "volume_Å3_per_atom": 10.76, "magnetic_order": "ferromagnetic", "kind_of_order_is_decided_in_this_method": true, "net_moment_μB_per_formula_unit": 8.23, "dimensions_of_bonding": 3, "is_polar": false, "nearest_neighbours_Å": {"Ni–Cu": 2.47, "Ni–Ni": 2.47, "Ni–Zn": 2.48}, "neighbours": {"Ni1": "4 Zn at 2.48 Å and 8 Ni at 2.50 Å [cuboctahedron]", "Ni2, Ni3, Ni4 and Ni6": "8 Ni at 2.47 to 2.48 Å and 4 Cu at 2.47 to 2.48 Å [cuboctahedron]", "Ni5": "2 Cu at 2.47 Å, 8 Ni (2 at 2.47, 4 at 2.48 and 2 at 2.50 Å) and 2 Zn at 2.50 Å [cuboctahedron]", "Cu1 and Cu2": "12 Ni at 2.47 to 2.48 Å [cuboctahedron]", "Zn": "12 Ni (4 at 2.48 and 8 at 2.50 Å) [cuboctahedron]"}, "shortest_distances_of_other_pairs_Å": {"Cu–Cu": 3.49, "Zn–Zn": 3.5, "Cu–Zn": 3.53}, "lowest_mixture_of_other_formulas": [{"formula": "Ni", "share_of_atoms": 0.7}, {"formula": "Cu", "share_of_atoms": 0.2}, {"formula": "NiZn", "space_group": "P4/mmm", "share_of_atoms": 0.1, "formation_energy_eV_per_atom": -0.254, "structure_is_from": "the Materials Project"}], "energy_above_that_mixture_meV_per_atom": 48}, "run_times": {"relaxation_and_ground_state": ["The learned potential PET-OMat, first guess at the structure, which DFT may not use (20 atoms): 8 s on 4 vCPUs (Intel Xeon).", "r²SCAN single point, 21 runs (20 atoms): from 31 s (50 k-points, spin-polarised) to 3.2 min (144 k-points, spin-polarised, light settings) on 4 vCPUs (Intel Xeon), summing to 22 min.", "r²SCAN single point, 8 runs (spin-polarised): from 11 s (20 atoms, 144 k-points, light settings) to 6.4 min (40 atoms, 81 k-points, light settings) on 16 vCPUs, summing to 16 min.", "r²SCAN relaxation, 4 runs (20 atoms, spin-polarised): from 37 s (256 k-points, 4 steps) to 2.5 min (1,024 k-points, 4 steps) on 16 vCPUs (Intel Xeon), summing to 4.7 min.", "r²SCAN single point, with its SCF unconverged, 12 runs (40 atoms, spin-polarised, light settings): from 2.7 min (81 k-points) to 26 min (72 k-points) on 16 vCPUs, summing to 1.8 h.", "r²SCAN single point, 17 runs (40 atoms, spin-polarised, light settings): from 14 min (81 k-points) to 73 min (72 k-points) on 32 vCPUs, summing to 9.0 h.", "r²SCAN single point, 2 runs (40 atoms, 72 k-points, spin-polarised, light settings): 6.7 to 8.1 min each on 16 vCPUs (Intel Xeon).", "r²SCAN single point with band energies (20 atoms, 968 k-points, bands at 130 k-points, spin-polarised): 2.1 min on 16 vCPUs (Intel Xeon).", "Together these used 330 vCPU-hours."]}}